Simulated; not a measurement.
{"formula": "YBiTe3", "space_group": "P2_1/m", "property": "effective masses", "method": {"name": "r²SCAN+rVV10 without spin–orbit coupling or phonons, as the bare bands' conductivity masses, averaged over each edge's carriers at 300 K", "program": "The DFT code and BoltzTraP2 26.3.1", "known_error": "In our tests on two lead chalcogenides, of whose gaps spin–orbit coupling takes much, masses without it were about four times the measured ones or more."}, "notes": ["A carrier's mass is the harmonic mean over directions.", "The distance to the next band is the least at one k-point, among the states within 0.1 eV of the edge.", "Coordinates of k are in the reciprocal axes of the conventional cell.", "The remaining notes are on the crystal's structure and ground state.", "The ground state's two gaps alone don't show whether spin–orbit coupling has inverted the bands.", "Without spin–orbit coupling, the gap in r²SCAN+rVV10 of a compound of Pb, Bi or Po can be far wider than the real one, as it is in PbTe and Bi₂Te₃.", "With spin–orbit coupling a gap in r²SCAN+rVV10 is usually too narrow, unless the bands are inverted, so it needn't be nearer the real one than the gap without."], "caution": "Some of these results are doubtful; see the notes after them.", "structure": {"cell": {"a": 7.573, "b": 4.362, "c": 11.111, "beta": 101.67}, "sites": [["Y", "2e", 0.2341, 0.25, 0.4897], ["Bi", "2e", 0.3564, 0.25, 0.8558], ["Te", "2e", 0.5407, 0.25, 0.3454], ["Te", "2e", 0.7558, 0.25, 0.9869], ["Te", "2e", 0.9704, 0.25, 0.6698]], "relaxed_in": "r²SCAN+rVV10", "starting_structure": "a calculated one from the Alexandria database"}, "values": {"electron_mass_mₑ": 0.61, "electron_masses_by_direction_mₑ": {"at 4° from [101]": 0.36, "along b": 0.5, "at 18° from [10−1]": 13}, "electron_density_of_states_mass_mₑ": 1.6, "effective_density_of_conduction_states_at_300_K_per_cm3": 5e+19, "conduction_bottom_at": "near k = (0.25, 0, −0.22)", "distance_to_the_next_conduction_band_eV": 0.23, "hole_mass_mₑ": 0.78, "hole_masses_by_direction_mₑ": {"at 17° from the normal to the ab plane": 0.59, "along b": 0.8, "at 17° from a": 1.1}, "hole_density_of_states_mass_mₑ": 1.5, "effective_density_of_valence_states_at_300_K_per_cm3": 4.5e+19, "valence_top_at": "near k = (0.03, 0.06, −0.5)", "distance_to_the_next_valence_band_eV": 0.0}, "ground_state": {"method": "r²SCAN+rVV10", "program": "dft", "energy_above_hull_meV_per_atom": 32, "magnetic_order": "none"}, "notes_on_the_results": {"notes": ["Spin–orbit coupling, which is left out, takes much of HSE06's gap, so the real masses may be far from these, and even several times lighter.", "The remaining notes are on the crystal's structure and ground state.", "Another structure of this formula, one from the Materials Project in space group R3m, lies 6 meV per atom below the crystal."]}, "run_times": {"this_property": ["r²SCAN+rVV10 single point with band energies, 6 runs (10 atoms, 30 k-points): from 8 s (bands at 46 k-points) to 26 s (bands at 320 k-points) on 16 vCPUs (AMD EPYC), summing to 2.0 min.", "r²SCAN+rVV10 single point with band energies (10 atoms, 30 k-points, bands at 2 k-points): 9 s on 4 vCPUs (AMD EPYC).", "BoltzTraP2, band interpolation and Boltzmann transport (10 atoms, 6 bands, 793 irreducible k-points): 33 s on 4 vCPUs (AMD EPYC).", "Together these used 35 vCPU-minutes."]}}